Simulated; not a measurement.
{"formula": "CaNi4Au8", "space_group": "I4/mmm", "property": "magnetic ground state among collinear orders", "method": {"name": "r²SCAN", "program": "dft", "known_error": "On metals of V to Ni other than oxides and halides in our tests, it told rightly whether a magnet has a net moment or is an antiferromagnet in 82 of 96, made strong magnets' net moments 14% too large on average, and gave moments to 13 of 22 that have no magnetic order. Its competing phases and elements may have used any of our builds. Put on one zero, their energies agreed within 0.13 meV per atom in nine of ten, but about one magnetic run in fifty ended in another state."}, "notes": ["The moments are spins alone, and a site's is that within a sphere whose radius is about 0.4 of its atom's shortest bond.", "Plain r²SCAN's moments in the antiferromagnetic metals that we tested were about right where the measured ones are large, but 1 to 2 μB too high where those are about 2 μB or less. Plain r²SCAN also gives moments, small or large, to many metals that have no magnetic order."], "caution": "Some of these results are doubtful; see the notes after them.", "values": {"magnetic_order": "antiferromagnetic", "kind_of_order_is_decided_in_this_method": false, "net_moment_μB_per_formula_unit": 0.0, "site_moments_μB": {"Ni": [0.33, -0.33]}, "list_of_orders": [{"order": "the ground state's order (spins opposed in none of the Ni–Ni pairs at 2.61 Å and half at 4.50 Å)", "energy_meV_per_magnetic_atom": -0.3}, {"order": "parallel spins", "energy_meV_per_magnetic_atom": 0}, {"order": "spins opposed in none of the Ni–Ni pairs at 2.61 Å and all at 4.50 Å (0.5 μB on Ni)", "energy_meV_per_magnetic_atom": 1.5}, {"order": "no moments", "energy_meV_per_magnetic_atom": 3.5}, {"order": "spins opposed in all of the Ni–Ni pairs at 2.61 Å and none at 4.50 Å (0.2 μB on Ni)", "energy_meV_per_magnetic_atom": 3.5}]}, "structure": {"cell": {"a": 8.999, "c": 5.221}, "sites": [["Ca", "2a", 0, 0, 0], ["Ni", "8f", 0.25, 0.25, 0.25], ["Au", "8i", 0.3319, 0, 0], ["Au", "8j", 0.2781, 0.5, 0]], "relaxed_in": "r²SCAN", "starting_structure": "a calculated one from the Alexandria database"}, "ground_state": {"method": "r²SCAN", "program": "dft", "energy_above_hull_meV_per_atom": 52}, "notes_on_the_results": {"notes": ["By their coarse meshes of k-points, the list's energies can be several meV off.", "The magnetic order is undecided, since the lowest states are too close to rank with confidence. One of them has a net moment of 0.5 μB per formula unit, and the values are for another. Spins are parallel out to 2.61 Å, and opposed in half of the Ni–Ni pairs at 4.50 Å and in half at 5.20 Å. The spins form alternating (100) layers, 4.5 Å apart. DFT often gives a metal weak moments that the real one lacks, so this one's may not be real.", "This is the lowest state found from nine collinear starts. The list's distances and energies, per Ni, are from rougher runs with fewer k-points, on the structure relaxed from parallel spins. With the two compared states relaxed and with the full k-points, this state lies 1.6 meV per Ni below parallel spins. The list leaves out further states, from +4.2 up.", "Its bands and formation energy have no values with spin–orbit coupling, since the further runs for that didn't find the crystal's magnetic state again.", "The sizes of their spin moments in μB with the coupling, and in brackets without it, are: Ni 0.64 (0.66)."]}}